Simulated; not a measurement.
{"formula": "Ac2FePuO8", "space_group": "P-1", "property": "band gap", "method": {"name": "HSE06, without phonons or spin–orbit coupling", "program": "dft", "known_error": "We have no test on such magnets, and in our tests on four magnetic dioxides of actinides HSE06 missed the measured gap by 0.3 eV on average."}, "notes": ["The least direct gap is taken within one spin.", "HSE06's band edges were sought on its k-mesh, at points where the ground state's bands lie at or near their edges, and where its own levels pointed to a narrower gap. So a place that symmetry doesn't fix is usually taken from those bands, and is only rough.", "Spin–orbit coupling, which is left out, splits a partly filled f shell, and may change this gap markedly.", "Coordinates of k are in the reciprocal axes of the conventional cell.", "The remaining notes are on the crystal's structure and ground state.", "A partly filled 5f shell has several states in r²SCAN, and a calculation can end in one that is up to 0.1 eV per atom above the lowest, with another gap and another ranking of the magnetic orders.", "r²SCAN puts the filled 5f levels of plutonium too high and the empty ones too low, so the real gap may be much wider than r²SCAN's, as it was by 1.5 to 2 eV in our tests of three dioxides.", "r²SCAN+U can choose the wrong magnetic order, or give one to a crystal that really has none."], "caution": "The crystal's structure or ground state is in some doubt; see the notes after the results.", "values": {"band_gap_eV": 2.11, "gap_type": "between opposite spins", "valence_top_at": "near k = (0.13, 0.37, 0.25)", "conduction_bottom_at": "zone-boundary point k = (0.5, 0.5, 0.5)", "least_direct_gap_eV": 2.49, "least_direct_gap_at": "zone-boundary point k = (0.5, 0.5, 0.5)", "band_gap_with_spin_orbit_eV": null, "sizes_of_the_largest_moments_within_atomic_spheres_μB": {"Fe": 2.55, "Pu": 1.13}}, "structure": {"cell": {"a": 4.62, "b": 5.329, "c": 7.727, "alpha": 78.58, "beta": 83.61, "gamma": 79.76}, "sites": [["Fe", "1a", 0, 0, 0], ["Ac", "2i", 0.4432, 0.4185, 0.7724], ["Pu", "1b", 0, 0, 0.5], ["O", "2i", 0.0107, 0.16, 0.7588], ["O", "2i", 0.1118, 0.286, 0.3442], ["O", "2i", 0.3125, 0.7553, 0.9549], ["O", "2i", 0.3843, 0.7881, 0.4976]], "relaxed_in": "r²SCAN+U (U = 2.5 eV on Fe)", "starting_structure": "a calculated one from the Alexandria database"}, "ground_state": {"method": "r²SCAN+U", "program": "dft", "energy_above_hull_meV_per_atom": 132, "band_gap_eV": 1.23, "band_gap_with_spin_orbit_eV": 1.1, "magnetic_order": "ferromagnetic", "kind_of_order_is_decided_in_this_method": false}, "notes_on_the_results": {"notes": ["The valence top is in the minority spin, and the conduction bottom in the other.", "HSE06 with spin–orbit coupling isn't set up here for magnets. The change that the coupling makes in r²SCAN+U would leave a gap of 1.99 eV, but what it does to this partly filled shell there needn't hold in HSE06.", "The remaining notes are on the crystal's structure and ground state.", "The ground state's moments on plutonium are the spins alone, without the orbital moments that spin–orbit coupling brings. The real moments on plutonium, and their order, may be quite different, or they may vanish.", "The magnetic order is undecided, since the lowest states are too close to rank with confidence.", "The gap depends on the order: in r²SCAN+U and on the same k-points, another state, with opposed spins and no net moment, has a gap that is 0.10 eV wider."]}, "run_times": {"this_property": ["HSE06 single point with band energies, 2 runs (12 atoms, 60 k-points, bands at 7 k-points, spin-polarised): 5.6 to 8.6 min each on 32 vCPUs (Intel Xeon).", "PBEsol+U single point, 2 runs (12 atoms, 18 k-points, spin-polarised): 28 to 29 s each on 4 vCPUs (Intel Xeon).", "PBEsol+U search for the lowest filling of the orbitals (12 atoms, 18 k-points, spin-polarised, light settings): 21 s on 4 vCPUs (Intel Xeon).", "Together these used 7.7 vCPU-hours."]}}